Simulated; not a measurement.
{"formula": "La2RhGa5", "space_group": "Cmcm", "property": "relaxed structure and formation energy", "method": {"name": "r²SCAN", "program": "dft", "known_error": "On alloys and other crystals with few anions or none in our tests, it missed measured formation enthalpies by 0.05 eV per atom and volumes by 1.5% on average. Its competing phases and elements may have used any of our builds. Put on one zero, their energies agreed within 0.13 meV per atom in nine of ten, but about one magnetic run in fifty ended in another state."}, "notes": ["A learned potential took the relaxation's first steps, and DFT finished it. No distortion of lower symmetry was looked for, except any that an order of spins or orbitals brings, so the crystal may be unstable against one.", "The hull is built from a list of measured and predicted phases of these elements, in the same method. Most of those were relaxed by a learned potential and then loosely by DFT, which in a few left the potential's cell as it was.", "In our tests the cohesive energies of 22 transition metals missed by 0.4 eV per atom on average, and a compound carries its elements' errors in proportion.", "The states at the Fermi level are averaged over about 0.1 eV.", "A label such as La1 counts that element's sites, in the structure's order.", "The formation energy is relative to double hcp La, fcc Rh and α-Ga.", "Our list of phases has no other structure of this formula, so none was compared."], "structure": {"cell": {"a": 4.337, "b": 17.004, "c": 9.085}, "sites": [["La", "4a", 0, 0, 0], ["La", "4c", 0, 0.198, 0.25], ["Rh", "4c", 0, 0.5602, 0.25], ["Ga", "4c", 0, 0.4155, 0.25], ["Ga", "8f", 0, 0.1863, 0.6097], ["Ga", "8f", 0, 0.3559, 0.5219]], "relaxed_in": "r²SCAN", "before_relaxation": {"source": "a calculated one from the Alexandria database", "space_group": "Cmcm", "cell": {"a": 4.371, "b": 16.968, "c": 9.162}, "sites": [["La", "4a", 0, 0, 0], ["La", "4c", 0, 0.1973, 0.25], ["Rh", "4c", 0, 0.5586, 0.25], ["Ga", "4c", 0, 0.4124, 0.25], ["Ga", "8f", 0, 0.1879, 0.6084], ["Ga", "8f", 0, 0.3552, 0.5248]]}}, "values": {"formation_energy_eV_per_atom": -0.7, "energy_above_hull_meV_per_atom": 120, "cohesive_energy_eV_per_atom": 4.14, "band_gap_eV": 0.0, "states_at_fermi_level_per_eV_per_atom": 0.33, "unenhanced_sommerfeld_coefficient_mJ_per_K2_per_mol_of_atoms": 0.78, "density_g_per_cm3": 7.23, "volume_Å3_per_atom": 20.94, "magnetic_order": "none", "dimensions_of_bonding": 3, "is_polar": false, "nearest_neighbours_Å": {"Rh–Ga": 2.46, "Ga–Ga": 2.55, "La–Ga": 3.14}, "neighbours": {"La1": "10 Ga (4 at 3.28, 2 at 3.32 and 4 at 3.45 Å) and 4 Rh at 3.30 Å", "La2": "13 Ga at 3.14 to 3.70 Å and 2 Rh at 3.19 Å", "Rh": "3 Ga (1 at 2.46 and 2 at 2.52 Å) and 6 La (2 at 3.19 and 4 at 3.30 Å)", "Ga1": "1 Rh at 2.46 Å, 6 Ga (2 at 2.67 and 4 at 3.05 Å) and 5 La (4 at 3.45 and 1 at 3.70 Å)", "Ga2": "6 Ga (3 at 2.55 to 2.58 and 3 at 2.99 to 3.05 Å) and 4 La (2 at 3.19, 1 at 3.27 and 1 at 3.32 Å)", "Ga3": "1 Rh at 2.52 Å, 4 Ga (2 at 2.58, 1 at 2.67 and 1 at 2.99 Å) and 4 La (2 at 3.14 and 2 at 3.28 Å)"}, "lowest_mixture_of_other_formulas": [{"formula": "LaRhGa3", "space_group": "Cmcm", "share_of_atoms": 0.625, "formation_energy_eV_per_atom": -0.82, "structure_is_from": "OQMD"}, {"formula": "LaGa2", "space_group": "P6/mmm", "share_of_atoms": 0.375, "formation_energy_eV_per_atom": -0.819, "structure_is_from": "the Materials Project"}], "energy_above_that_mixture_meV_per_atom": 120}, "notes_on_the_results": {"notes": ["No lower state came from starting with parallel spins."]}, "run_times": {"relaxation_and_ground_state": ["The learned potential PET-MAD, first guess at the structure, which DFT may not use (16 atoms): 19 s on 4 vCPUs (AMD EPYC).", "r²SCAN single point, 2 runs (16 atoms): 27 s (120 k-points, light settings) and 35 s (48 k-points, spin-polarised) on 4 vCPUs (Intel Xeon).", "r²SCAN single point, 3 runs (16 atoms): from 13 s (120 k-points, spin-polarised, light settings) to 20 s (270 k-points) on 16 vCPUs (Intel Xeon), summing to 52 s.", "r²SCAN relaxation (16 atoms, 108 k-points, 7 steps): 28 s on 16 vCPUs (Intel Xeon).", "r²SCAN single point with band energies (16 atoms, 160 k-points, bands at 142 k-points): 49 s on 16 vCPUs (Intel Xeon).", "Together these used 40 vCPU-minutes."]}}